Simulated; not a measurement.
{"formula": "Mg2Ni4Ga3", "space_group": "Cmce", "property": "optical response and colour of a metal", "method": {"name": "r²SCAN", "program": "dft", "known_error": "In our tests on 21 metals, its reflectance near 633 nm missed the measured one by 4 percentage points in the median, but by 19 to 28 in copper, TiN and AuAl₂, and in an earlier test by 38 in VN."}, "notes": ["The spectrum is that of independent particles, without local fields or spin–orbit coupling. The free electrons' damping isn't calculated, but taken as 0.1 eV. The transitions between bands are smeared by 0.1 eV, and their lifetimes, which would smooth peaks and dips, are left out.", "A reflectance is a flat surface's at normal incidence, and the colour is that of its mirror reflection in daylight. They and ε are means over polarisations. The film is free-standing and has that mean ε, and the sunlight is AM1.5G. The sphere is far smaller than the wavelength, and a value for a range is a mean over photon energy.", "The lowest plasmon is taken as the first energy at which ε₁ rises through zero with an ε₂ under 2, or under 5 if that zero is sharp. The strongest peak of energy loss can lie far higher. Over 8 eV ε₁ often grazes zero, so the plasmon can be many eV wide, and another zero could have counted. Its energy hasn't been tested against measurement."], "structure": {"cell": {"a": 5.181, "b": 14.185, "c": 6.789}, "sites": [["Mg", "8f", 0, 0.0959, 0.4036], ["Ni", "8e", 0.25, 0.4296, 0.25], ["Ni", "8f", 0, 0.1697, 0.0158], ["Ga", "4a", 0, 0, 0], ["Ga", "8e", 0.25, 0.2616, 0.25]], "relaxed_in": "r²SCAN", "starting_structure": "a calculated one from the Alexandria database"}, "values": {"unscreened_plasma_energy_of_free_electrons_eV": 4.04, "least_unscreened_plasma_energy_over_polarisations_eV": 3.65, "polarisation_of_plasmon_and_onset": "along c", "lowest_plasmon_eV": 14.91, "interband_onset_eV": null, "reflectance_percent": {"450 nm": 49, "550 nm": 56, "633 nm": 62, "650 nm": 63}, "permittivity_at_633_nm": {"ε1": -8.3, "ε2": 14}, "interband_ε2": {"0.5 eV": 117, "0.75 eV": 67, "1 eV": 43, "1.25 eV": 27, "1.5 eV": 20, "2 eV": 13, "3 eV": 9.7, "5 eV": 7.0}, "plasmonic_quality_−ε1/ε2_at_633_nm": 0.6, "colour_CIELAB": {"L*": 80, "a*": 1, "b*": 7, "C*": 7}, "sunlight_absorbed_by_an_opaque_piece_percent": 34, "daylight_through_a_10_nm_film_percent": 32, "width_of_hyperbolic_range_eV": 0.0, "absorption_of_a_small_sphere_in_water_um2_per_um3": {"400 to 700 nm": 21, "700 to 1350 nm": 4.4}, "mean_interband_ε2_from_800_to_2500_nm": 49}, "ground_state": {"method": "r²SCAN", "program": "dft", "energy_above_hull_meV_per_atom": 63, "magnetic_order": "none"}, "notes_on_the_results": {"notes": ["The free electrons' plasma energy is 4.04 eV (3.7 along a, 3.9 along b and 4.5 along c). The plasmon is given for light polarised along c, where the crystal conducts best. With the transitions between bands, the lowest plasmon lies at 14.91 eV, where that polarisation's ε₁ rises through zero and ε₂, with the free electrons' part, is 0.82.", "Up to 8 eV, the mean ε₂ of the transitions between bands has a local peak of 12 at 3.8 eV. For light polarised along c, the ε₂ of the transitions between bands is already over 1 at 0.3 eV, the lowest energy that is looked at, so no onset is given. A clear window, in which it stays under 1 just above the plasmon, is looked for only where the plasmon lies under 5 eV.", "At 633 nm, by axis, ε is −5.1 + 12i along a, −11 + 14i along b and −8.3 + 15i along c. Depending on the polarisation, it reflects 56% along a, 68% along b and 62% along c, a contrast of 12 points.", "The absorption of a small sphere of it in water has no strong, clear peak between 0.5 and 5 eV, but rises to 77 μm² per μm³ by 5 eV. The sphere's plasmon needs ε₁ near −3.5 and a small ε₂.", "From 2.82 eV to 3.70 eV, ε₁ is negative for one polarisation and positive for another. But to count as hyperbolic it has to be larger in size than ε₂ in both, and no such range is 0.05 eV wide. Within that stretch it comes nearest at 3.09 eV, where ε is 2.4 + 10i along a, −1.6 + 9.9i along b and −2.2 + 9.5i along c."]}, "run_times": {"this_property": ["r²SCAN single point with independent-particle optics (18 atoms, 240 k-points, 120-point k-mesh for the optics, 251 bands, k·p interpolation between the k-points): 1.9 min on 16 vCPUs (Intel Xeon)."]}}